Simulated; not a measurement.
{"formula": "Hf2FePtBi2", "space_group": "I-42d", "property": "lattice thermal conductivity", "of": {"temperature_K": 600}, "method": {"name": "the phonons' Boltzmann equation with three-phonon, four-phonon and isotope scattering, and wave-like tunnelling between branches, on forces from r²SCAN", "program": "The DFT code, phono3py 4.13 and FourPhonon 1.3, with our own scripts for the force constants", "known_error": "In our test of r²SCAN near 300 K on 44 crystals that are bonded in three dimensions, it lay typically 13% above single crystals' measured values and 50% above polycrystals', and one in ten was off by a factor of 2."}, "notes": ["The crystal is taken as perfectly ordered, and any mixing of its elements on one kind of site, as in a solid solution, would usually lower the conductivity, and greatly if their masses differ widely.", "The conductivity is a mean over directions, for the perfect lattice as it is at 0 K, whether or not that survives to this temperature.", "The force constants were fitted to the forces in 118 randomly displaced supercells, with Born charges found by perturbation theory with r²SCAN.", "The strongest bonds set the cubic forces' share, which says little of a loosely held atom.", "The carriers' medians are weighted by the heat that each mode carries, and that of the free path needn't be the product of the other two. These medians follow whichever modes still carry the heat, so more scattering can raise them.", "Branches are counted from the lowest at each wavevector.", "The phonons' mesh has 810 wavevectors, and a listed mode's share of the heat is that of all its equivalent wavevectors together. The modes nearest Γ also stand for the longer waves that the mesh misses, so their shares, and those of the lowest frequencies, depend on the mesh.", "Tunnelling between branches is in the conductivity, and is left out of the shares of the heat and of the medians.", "Wavevectors q are in the reciprocal axes of the conventional cell.", "The vibrations are calculated without spin–orbit coupling, which can shift them with such heavy atoms.", "The remaining notes are on the crystal's structure and ground state.", "r²SCAN puts the magnetic metals Cr, Fe and Co too low in energy beside many of their compounds, so one that has been made can seem unstable, most of all where that element is among its competing phases.", "Without spin–orbit coupling, the gap in r²SCAN of a compound of Pb, Bi or Po can be far wider than the real one, as it is in PbTe and Bi₂Te₃."], "values": {"conductivity_W_per_m_K": 3.4, "conductivity_by_axis_W_per_m_K": {"a": 3.5, "b": 3.5, "c": 3.2}, "isotopically_pure_conductivity_W_per_m_K": 3.4, "conductivity_in_100_nm_grains_W_per_m_K": 2.5, "conductivity_by_axis_within_one_100_nm_grain_W_per_m_K": {"a": 2.5, "b": 2.5, "c": 2.4}, "frequency_below_which_heat_is_carried_in_100_nm_grains_cm-1": {"50%": 54, "90%": 117}, "percent_of_heat_by_the_lowest_three_branches_in_100_nm_grains": 62, "lattice_thermal_diffusivity_mm2_per_s": 1.7, "isochoric_heat_capacity_MJ_per_m3_K": 1.95, "heat_carriers": {"median_free_path_nm": 26, "median_speed_km_per_s": 2.0, "median_lifetime_ps": 12, "percent_of_heat_capacity_that_carries_half_the_heat": 1.4}, "frequency_below_which_heat_is_carried_cm-1": {"50%": 47, "90%": 107}, "percent_of_heat_by_frequency_cm-1": {"0 to 20": 10, "20 to 40": 31, "40 to 60": 25, "60 to 80": 10, "80 to 100": 9, "100 to 120": 8, "120 to 140": 3, "over 140": 4}, "percent_of_heat_by_branch": {"1": 21, "2": 24, "3": 27, "4": 2, "5": 2, "6": 1, "7 to 36": 24}, "modes_that_carry_the_most_heat": [{"branch": 3, "at": "q = (1/9, 0, 1/5)", "equivalent_wavevectors": 8, "frequency_cm-1": 31, "speed_km_per_s": 3.8, "lifetime_ps": 34, "percent_of_heat": 4.1}, {"branch": 3, "at": "q = (1/9, 0, 0)", "equivalent_wavevectors": 4, "frequency_cm-1": 24, "speed_km_per_s": 4.0, "lifetime_ps": 50, "percent_of_heat": 4.0}, {"branch": 3, "at": "q = (1/9, 1/9, 1/5)", "equivalent_wavevectors": 8, "frequency_cm-1": 38, "speed_km_per_s": 3.7, "lifetime_ps": 22, "percent_of_heat": 2.3}, {"branch": 3, "at": "q = (0, 0, 1/5)", "equivalent_wavevectors": 2, "frequency_cm-1": 22, "speed_km_per_s": 4.1, "lifetime_ps": 58, "percent_of_heat": 2.1}, {"branch": 3, "at": "q = (2/9, 1/9, 1/5)", "equivalent_wavevectors": 16, "frequency_cm-1": 54, "speed_km_per_s": 3.5, "lifetime_ps": 13, "percent_of_heat": 1.9}, {"branch": 2, "at": "q = (1/9, 0, 1/5)", "equivalent_wavevectors": 8, "frequency_cm-1": 18, "speed_km_per_s": 2.2, "lifetime_ps": 47, "percent_of_heat": 1.9}, {"branch": 1, "at": "q = (1/9, 0, 0)", "equivalent_wavevectors": 4, "frequency_cm-1": 11, "speed_km_per_s": 1.9, "lifetime_ps": 100, "percent_of_heat": 1.8}, {"branch": 1, "at": "q = (1/9, 0, 1/5)", "equivalent_wavevectors": 8, "frequency_cm-1": 16, "speed_km_per_s": 2.0, "lifetime_ps": 55, "percent_of_heat": 1.8}], "heat_capacity_weighted_anharmonic_linewidth_percent_of_frequency": 1.6, "cubic_forces_at_classical_thermal_displacements_percent_of_harmonic": 18, "four_phonon_percent_of_heat_carrying_phonons_scattering": 6, "tunnelling_percent_of_conductivity": 7}, "structure": {"cell": {"a": 6.345, "c": 12.552}, "sites": [["Hf", "8d", 0.2452, 0.25, 0.125], ["Fe", "4a", 0, 0, 0], ["Pt", "4b", 0, 0, 0.5], ["Bi", "8d", 0.773, 0.25, 0.125]], "relaxed_in": "r²SCAN", "starting_structure": "a calculated one from the Open Quantum Materials Database"}, "ground_state": {"method": "r²SCAN", "program": "dft", "energy_above_hull_meV_per_atom": 111, "magnetic_order": "none"}, "notes_on_the_results": {"notes": ["The conductivity would be 7% higher without four-phonon scattering, and unchanged in the relaxation-time approximation.", "Our own correction for the longest sound waves, which phono3py's mesh samples poorly, gives 10% of the conductivity.", "The grains' walls are taken to scatter every phonon. The conductivity in grains includes 0.24 W/(m K) of tunnelling, which was calculated again with the walls' scattering added to the modes' widths. The values by axis within one grain include tunnelling.", "Tunnelling isn't calculated again for the mean values without four-phonon scattering and with one isotope of each element, but is held at 0.24 W/(m K).", "By the fitted force constants, the lowest optical mode at Γ is 72 cm⁻¹, with 54% of its kinetic energy on Hf and 46% on Bi; and the lowest mode of the waves that double the cell, at the zone-boundary point q = (0, 0, 1), is 45 cm⁻¹, moving the atoms mostly perpendicular to c, with 43% of its kinetic energy on Bi, 37% on Hf and 15% on Pt. A mode can be low because its atoms are heavy, so these shares needn't show which atom is held most loosely.", "A separate calculation of its harmonic spectrum, by frozen waves, found no imaginary mode at its own wavevectors."]}, "run_times": {"this_property": ["Drawing of randomly displaced supercells: 2 s on 4 vCPUs (AMD EPYC).", "r²SCAN single point, 122 runs: from 22 s (36 atoms, 24 k-points) to 7.6 min (60 atoms, 60 k-points) on 16 vCPUs, summing to 2.8 h.", "r²SCAN DFPT permittivity and Born charges with their ground state (12 atoms, 147 k-points, further k-points of its own for the field's response): 2.6 min on 16 vCPUs (Intel Xeon).", "phono3py and FourPhonon, phonon Boltzmann transport with three-phonon scattering and randomly sampled four-phonon processes, after a fit of force constants to given forces (12 atoms, 810 three-phonon q-points): 3.2 min on 16 vCPUs (AMD EPYC).", "Together these used 46 vCPU-hours."]}}